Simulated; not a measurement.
{"step": "Al(CH3)2* + MoOCl4* → Al(CH3)2Cl* + MoOCl3*", "face": "Mo(111)", "about": "Part of a network of reactions for the thermal atomic layer deposition of Mo on itself. The slab was cut from the crystal at rev-vdW-DF2's lattice (a = 3.149 Å), and is 9.7 Å thick, with its lowest 50% of atoms held. In rev-vdW-DF2 its surface energy is 8% above that of the lowest face that was tried, (110). In rev-vdW-DF2's tests of this slab with Cl, CO and an adatom, a finer k-mesh than the energies' moved an energy of adsorption by up to 0.03 eV (1.5%), a wider cell (where the site was the same) by 0.010 eV (0.6%), and more held layers by 0.06 eV (3.7%), where the percentages are of those energies' mean size.", "method": "Plane-wave PAW DFT in our DFT code. rev-vdW-DF2 made the structures and vibrations, from starts that learned potentials proposed, and r²SCAN+rVV10, optB88-vdW and RPBE are single points on those structures. optB88-vdW is close kin to rev-vdW-DF2, so their agreement shows little, and RPBE has no dispersion, so it binds large fragments too weakly. A star marks what is adsorbed. Each fragment is alone in its cell on a clean face, where a film that grows is crowded and rough. Energies are electronic, with no zero-point energy unless they say so. The slab is Mo84, with its lowest 42 atoms held, in a cell of 1.20 nm² by 27.5 Å, with a dipole correction. Its k-mesh is 2×2 shifted for structures and 3×3 shifted for energies, which are extrapolated from a Gaussian smearing of 0.2 eV. Each energy had a search for lower electronic states. rev-vdW-DF2's also tested for a magnet, and the other methods have spin only where it found one. Wavenumbers are with the slab held still, so by the reduced mass the stretch of a bond to one of its atoms is too low, by up to about half where that atom is much the lighter. Reactants and products are each at their lowest found, and apart, from runs that aren't among those timed here. For a metal complex that any cycle doses, a whole silane, H2, O2, O3 and N2O, that is only among the forms in which it lands from the gas. Atoms count as bonded within 1.22 times the sum of their covalent radii plus 0.1 Å, and hollows of different stacking aren't told apart.", "search": "The learned potential PET-MAD began 36 scans and 80 guesses with the bonds half made, and refined the lowest, which it also tried at 24 other places. Another learned potential climbed from 32 copies of the lowest tops. DFT tried 2 of the lowest paths, and a lower one may exist. Moves between sites and conformers are taken to be faster than the step. One calculator jumped between all these structures, which is the likely cause of any warning on its trajectory's energy.", "known_errors": ["Against 15 barriers of small molecules on Ru, Rh, Ir and NiAl, derived from measurements (three are those of functionals that match molecular beams, one of them RPBE), the mean absolute error was 0.41 eV (46% of the mean size) in rev-vdW-DF2, 0.50 (55%) in r²SCAN+rVV10, 0.35 (39%) in optB88-vdW and 0.16 (18%) in RPBE. On average rev-vdW-DF2 put the 7 from the gas 0.56 eV (77%) too low, the 5 splittings on the surface 0.29 eV (31%) too low and the 3 recombinations 0.28 eV (22%) too high. In rev-vdW-DF2, 29 differences between them of over 0.2 eV (0.87 on average) were 58% off, and 86% had the right sign. So rev-vdW-DF2 missed our pass mark (0.2 eV and 25%, with differences under 50% off and 85% right in sign). RPBE met it. Trends between faces are barely tested. No measured case had a halogen, a precursor or a large ligand, or was on Mo or a silicide.", "In all 26 whole reactions that were checked against tabulated enthalpies (of metal halides, carbonyls and RuO₄), all four methods put the way from the gaseous precursor to the film too far uphill, by a mean 1.6 to 1.9 eV a molecule (47% to 57% of the mean size). Their spread doesn't show this error, and how it's shared among the steps is unknown.", "A random 162 steps were searched again on PET-MAD alone, about three times as hard and from another seed. In rev-vdW-DF2 its top was over 0.1 eV lower (about 14% of a typical barrier) in 24, and that much higher in 11. Only 10 of the lower ones were converged saddles that lead to the products, and those were at most 0.5 eV lower.", "As a test of the program alone, VASP made r²SCAN+rVV10 single points on the same structures for 1099 steps of smaller fragments without spin. Its barriers differed from our DFT code's by a mean 0.004 eV (0.6% of their mean size), and by at most 0.03."], "outcome": "The top is a saddle that was converged on DFT's forces, with a negative curvature along its mode. DFT relaxations from its two sides gave the structures before and after it. Those could stop at 0.05 eV/Å, so either may be a shelf and no true minimum.", "in_rev-vdW-DF2": {"apart": {"Al(CH3)2*": "Al to 7 Mo; C to 1 Mo (×2)", "Al(CH3)2Cl*": "Al to 7 Mo; C to 1 Mo (×2); Cl to 1 Mo"}, "along_the_path": {"before": {"eV_against_the_top_on_the_structures_mesh": -0.15, "parting_Mo10–Cl13_Å": 2.48, "forming_Al1–Cl13_Å": 3.19, "bonded": "Al to 7 Mo; C to 1 Mo (×2); Mo to 6 Mo; Cl to 1 Mo; Cl to 3 Mo; Cl to 2 Mo; O to 2 Mo"}, "top": {"eV_against_the_top_on_the_structures_mesh": 0.0, "parting_Mo10–Cl13_Å": 2.75, "forming_Al1–Cl13_Å": 2.62, "bonded": "Al to 7 Mo; C to 1 Mo (×2); Mo to 6 Mo; Cl to 1 Mo; Cl to 2 Mo (×2); O to 2 Mo"}, "after": {"eV_against_the_top_on_the_structures_mesh": -1.73, "parting_Mo10–Cl13_Å": 3.95, "forming_Al1–Cl13_Å": 2.26, "bonded": "Al to 7 Mo; C to 1 Mo (×2); Mo to 7 Mo; Cl to 1 Mo (×2); Cl to 2 Mo (×2); O to 2 Mo"}}, "at_the_top": {"bonds_to_the_slab_Å": {"Al1–Mo(s)": [2.65, 2.65, 2.69, 2.91, 3.03, 3.21, 3.21], "C2–Mo(s)": [2.26], "C6–Mo(s)": [2.38], "Mo10–Mo(s)": [2.68, 2.85, 2.93, 2.99, 3.16, 3.21], "Cl11–Mo(s)": [2.35], "Cl13–Mo(s)": [2.48, 2.58], "Cl14–Mo(s)": [2.55, 2.55], "O15–Mo(s)": [2.02, 2.06]}, "own_bonds_Å": {"Al1–C2": 2.22, "Al1–C6": 2.11, "Mo10–Cl11": 2.56, "Mo10–Cl12": 2.44, "Al1–Cl13": 2.62, "Mo10–Cl13": 2.75, "Mo10–Cl14": 2.66, "Mo10–O15": 2.01}, "bader_charge_e": -1.94, "bader_charges_e": {"Al1": 1.6, "C2": -0.69, "C6": -0.73, "Mo10": 1.08, "Cl11": -0.52, "Cl12": -0.56, "Cl13": -0.67, "Cl14": -0.6, "O15": -1.04}, "work_function_eV": {"clean": 4.27, "with_it": 4.81}, "d_band_centre_of_the_bonded_atoms_when_clean_eV": -0.17, "largest_move_of_a_slab_atom_Å": 0.21, "wavenumbers_cm-1": "119i 48 59 85 114 116 122 136 141 146 154 163 170 181 200 226 233 243 247 277 281 288 298 311 370 388 439 464 500 509 552 607 639 1163 1188 1350 1361 1373 1387 2811 2839 2912 2913 2970 2972", "structure_Å": "Al1 0.00 0.00 1.07; C2 1.85 -0.27 2.26; H3 1.22 -0.05 3.13; H4 2.63 0.52 2.25; H5 2.32 -1.25 2.50; C6 -0.90 1.43 2.33; H7 -1.13 0.64 3.07; H8 -0.20 2.13 2.82; H9 -1.90 1.92 2.22; Mo10 -1.16 -5.00 1.33; Cl11 -2.46 -6.93 2.41; Cl12 -0.59 -4.77 3.69; Cl13 -0.11 -2.51 1.83; Cl14 -3.29 -3.48 1.80; O15 0.35 -6.33 1.23; Mo(s) -0.17 -0.23 -1.57; Mo(s) 0.72 -2.64 -0.61; Mo(s) 1.47 1.69 -0.78; Mo(s) -2.68 0.25 -0.68; Mo(s) -1.89 -2.17 0.13; Mo(s) 2.43 -0.65 0.11; Mo(s) -1.03 2.24 0.10; Mo(s) -1.05 -4.63 -1.49; Mo(s) -3.56 -4.18 -0.64; Mo(s) -0.21 -7.05 -0.62; Mo(s) 1.51 -5.10 0.11; Mo(s) -2.84 -6.68 0.10"}}, "notes": ["MoOCl4* has no energy, as it relaxed to MoOCl* + 3 Cl*.", "MoOCl3* has no energy, as it relaxed to MoOCl* + 2 Cl*."], "run_times": ["a search for a fragment's poses with the learned potential PET-MAD (93 atoms): 916 s on 16 vCPUs (Intel Xeon).", "a search for a step's saddles with the learned potential PET-MAD (99 atoms): 2,893 s on 16 vCPUs (Intel Xeon).", "rev-vdW-DF2 search for a saddle and its ends in our DFT code, with the learned potential PET-MAD choosing the steps (99 atoms): 7,254 s on 16 vCPUs (Intel Xeon).", "rev-vdW-DF2 relaxation of a slab in our DFT code (84 atoms): 71 s on 16 vCPUs (Intel Xeon).", "rev-vdW-DF2 single point on a slab in our DFT code, with a search for lower electronic states, 3 runs (84 to 99 atoms): 73 to 2,133 s each on 16 vCPUs (AMD EPYC, Intel Xeon).", "r²SCAN+rVV10 single point on a slab in our DFT code, with a search for lower electronic states, 2 runs (84 to 99 atoms): 220 to 357 s each on 16 vCPUs (AMD EPYC, Intel Xeon).", "optB88-vdW single point on a slab in our DFT code, with a search for lower electronic states, 2 runs (84 to 99 atoms): 70 to 109 s each on 16 vCPUs (AMD EPYC).", "RPBE single point on a slab in our DFT code, with a search for lower electronic states, 2 runs (84 to 99 atoms): 80 to 201 s each on 16 vCPUs (AMD EPYC, Intel Xeon).", "searches for saddles and their ends with a learned potential, and not DFT (99 atoms): 47 s on one shared H100.", "rev-vdW-DF2 force constants of an adsorbate by finite differences in our DFT code, 3 runs (99 atoms): 574 to 1,291 s each on 16 vCPUs (AMD EPYC, Intel Xeon)."]}